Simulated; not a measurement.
{"material": "amorphous Si₇₇Zr₁₅B₈ oxynitride with 55% N", "family": "silicate glasses and oxynitrides", "design": {"base": "Si", "second": "B", "second_percent": 8, "third": "Zr", "third_percent": 15, "fourth": null, "fourth_percent": 0, "nitrogen": 55}, "nominal_atomic_percent": {"B": 3.15, "N": 33.32, "O": 27.26, "Si": 30.35, "Zr": 5.91}, "method": "The learned potential PET-MAD-S 1.6 cooled 6 melts of about 99 atoms (starting temperature 3600 to 4400 K) at 100 to 120 K/ps, with its pressure corrected to DFT's, to 45% of their starting temperature, and then to 300 K in a few ps. r²SCAN+rVV10 then relaxed each glass's atoms and volume at 0 K. Springs kept the hot anions from pairing. So fast a quench leaves more disorder than a real glass has, and the composition may really crystallise or unmix. VASP then calculated the cells in r²SCAN+rVV10 at one k-point, without spin. A cell counts as relaxed if no force is over 0.15 eV/Å. A learned potential proposes how the ions follow a strain or a field, and directions in which it slides are pinned. That can leave one cell's modulus a fifth too high. The moduli are Voigt's averages, an upper bound. Neighbours are counted within 1.32 times the cation's usual distance to its three nearest anions, and their means are over the cations. The mean bond length averages each kind of bond's median. The formation energy is from the elements' crystals and molecules, whose runs had their own cutoff and k-meshes, with no correction. The electrons' responses are plain r²SCAN's. The spectrum is of independent electrons on a finer mesh, with the empty bands raised by HSE06's shift. Tauc's line is fitted where α is 30,000 to 200,000 per cm, and no gap is given where it ends well below the cells' lowest transitions. The index is at 633 nm, from ε∞ in a finite field, with that spectrum's dispersion.", "check_against_measurements": {"summary": "Against measurements on dense films and bulk glasses of oxides and oxynitrides, this method's mean error, and its root-mean-square error in a change, were: density 1% low and 5% (45 cases); Young's modulus 18% low and 21% (29 cases); index 1% high and 3% (34 cases); dielectric constant κ 3% low and 37% (76 cases); Tauc gap 13% low and 23% (31 cases, and 1 with no value). Over amorphous materials of all sorts, they were 1% high and 2% for 50 bond lengths, and 1% high and 13% for 53 coordination numbers. No formation energy or thermal conductivity was compared.", "properties": {"density": {"bar": "met", "least_change_taken_as_resolved": "12%"}, "Young's modulus": {"bar": "missed, with an error in a change of 21% (23% among films), against a bar of 11% and 64% for predicting no change", "least_change_taken_as_resolved": "26%"}, "refractive index": {"bar": "missed, with an error in a change of 4.1% among films, against a bar of 3.5% and 19% for predicting no change", "least_change_taken_as_resolved": "7%"}, "dielectric constant κ": {"bar": "missed, with an error in a change of 37% (45% among films), against a bar of 15% and 90% for predicting no change", "least_change_taken_as_resolved": "45%"}, "Tauc gap": {"bar": "missed, with an error in a change of 23%, against a bar of 9% and 39% for predicting no change", "least_change_taken_as_resolved": "26%"}, "mean bond length": {"bar": "missed, with an error in a change of 2.7% among films, against a bar of 2% and 22% for predicting no change", "least_change_taken_as_resolved": "4%"}, "mean coordination number": {"bar": "missed, with an error in a change of 13% (15% among films), against a bar of 10% and 69% for predicting no change", "least_change_taken_as_resolved": "17%"}}}, "caution": "Some of these results are doubtful; see the notes after them.", "density_g_per_cm3": {"mean": 3.165, "standard_error": 0.058, "cells": 6}, "youngs_modulus_gpa": {"mean": 142.379, "standard_error": 6.445, "cells": 5}, "refractive_index": {"mean": 1.916, "standard_error": 0.019, "cells": 4}, "static_dielectric_constant": {"mean": 8.709, "standard_error": 0.467, "cells": 4}, "tauc_gap_ev": {"mean": 3.81, "standard_error": 0.134, "cells": 4}, "mean_coordination": {"mean": 4.175, "standard_error": 0.02, "cells": 6}, "mean_bond_length_angstrom": {"mean": 1.776, "standard_error": 0.006, "cells": 6}, "formation_energy_ev_per_atom": {"mean": -1.886, "standard_error": 0.006, "cells": 6}, "reuss_lower_bound_on_youngs_modulus_gpa": 129.346, "neighbours": {"B": {"N": {"number": 2.167, "median_distance_angstrom": 1.452}, "O": {"number": 0.778, "median_distance_angstrom": 1.413}}, "N": {"B": {"number": 0.197, "median_distance_angstrom": 1.452}, "Si": {"number": 2.323, "median_distance_angstrom": 1.731}, "Zr": {"number": 0.581, "median_distance_angstrom": 2.192}}, "O": {"B": {"number": 0.086, "median_distance_angstrom": 1.413}, "Si": {"number": 1.611, "median_distance_angstrom": 1.636}, "Zr": {"number": 0.543, "median_distance_angstrom": 2.079}}, "Si": {"N": {"number": 2.556, "median_distance_angstrom": 1.731}, "O": {"number": 1.45, "median_distance_angstrom": 1.636}}, "Zr": {"N": {"number": 3.194, "median_distance_angstrom": 2.192}, "O": {"number": 2.444, "median_distance_angstrom": 2.079}}}, "spectrum": {"note": "Near and below the gap it includes the defect states that so fast a quench leaves.", "photon_energy_ev": [2.8, 3.3, 3.8, 4.3, 4.8, 5.3, 5.8, 6.3, 6.8], "epsilon_2": [0.0, 0.007, 0.047, 0.144, 0.398, 0.808, 1.158, 1.525, 1.862]}, "notes_on_the_results": {"known_limit": "Over the 6 cells of amorphous Si₇₇Zr₁₅B₈ oxynitride with 55% N, 2 of the 18 B atoms have only two neighbours. The learned potential's fast quench often leaves such atoms, so boron's coordination here, and the properties that depend on it, needn't be a real glass's.", "remarks": ["Cell 5 gave no elastic constants. They came out unstable, which this method's noise can cause.", "HSE06's highest filled and lowest empty levels at Γ, which may be a defect's, lie 3.22, 3.67, 3.90, 3.68 eV apart in the cells. It puts the six levels on each side of the gap 0.99 eV further apart, on average, than r²SCAN does.", "Tauc's line is fitted to the cells' mean r²SCAN spectrum of independent electrons, raised by that much, where α is 30,000 to 200,000 cm⁻¹. α first reaches 10,000 cm⁻¹ at 4.20 eV and 100,000 cm⁻¹ at 5.35 eV.", "The cells' own indices are 1.947, 1.925, 1.860, 1.930, and those cells' mean density is 3.179 g/cm³."]}, "run_times": ["melt and quench on the learned potential PET-MAD-S 1.6 (with VASP's single points, to correct its pressure), 6 runs (99 atoms): 5,395 to 7,620 s each on 4 vCPUs (AMD EPYC).", "r²SCAN+rVV10 relaxation in VASP, 6 runs (99 atoms): 202 to 501 s each on 16 vCPUs (AMD EPYC).", "r²SCAN response to a field in VASP, 4 runs (99 atoms): 1,159 to 1,798 s each on 16 vCPUs (AMD EPYC).", "r²SCAN+rVV10 force constants in VASP, 4 runs (99 atoms): 342 to 737 s each on 16 vCPUs (AMD EPYC, Intel Xeon).", "r²SCAN+rVV10 elastic constants in VASP, 5 runs (99 atoms): 531 to 1,674 s each on 16 vCPUs (AMD EPYC).", "HSE06 levels in VASP, 4 runs (99 atoms): 86 to 184 s each on 16 vCPUs (AMD EPYC).", "r²SCAN optical spectrum in VASP, 4 runs (99 atoms): 532 to 585 s each on 16 vCPUs (AMD EPYC).", "r²SCAN+rVV10 elastic constants in VASP, with no result: 894 s on 16 vCPUs (AMD EPYC)."]}